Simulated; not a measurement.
{"formula": "Ba2ZrVS6", "space_group": "Fm-3m", "property": "electric field gradients and quadrupole couplings", "method": {"name": "r²SCAN", "program": "dft", "known_error": "These runs use the DFT code's usual PAW data, as the ground state did."}, "notes": ["The gradients are for atoms at rest. Vzz is the tensor's principal value of largest size. A coupling is the size of eQVzz/h, for the isotope's tabulated quadrupole moment Q (Stone, IAEA, INDC(NDS)-0833, 2021).", "The gradients are those of the magnetic state, whose order, uneven filling of the orbitals or slight distortion can give a site a gradient or an asymmetry that the structure's symmetry forbids. Where it makes a site's atoms differ, the largest is given. An NQR line leaves out the hyperfine field of that order, which would split it.", "The remaining notes are on the crystal's structure and ground state.", "Without a U, r²SCAN can turn an insulating sulfide or selenide with moments into a metal, as r²SCAN did GaV₄S₈ in our tests, though most such metals had no gap in HSE06 either.", "r²SCAN can give a metal moments that are too large, or that the real one lacks, and can choose the wrong order."], "caution": "Some of these results are doubtful; see the notes after them.", "values": {"sites": {"Ba": {"Vzz_1e21_V_per_m2": -0.68, "asymmetry": 0.0, "isotope": "137Ba", "quadrupole_coupling_size_MHz": 3.86, "highest_NQR_line_MHz": 1.93}, "Zr": {"Vzz_1e21_V_per_m2": 0.08, "asymmetry": 0.0, "isotope": "91Zr", "quadrupole_coupling_size_MHz": 0.332, "highest_NQR_line_MHz": 0.1}, "V": {"Vzz_1e21_V_per_m2": -5.97, "asymmetry": 0.0, "isotope": "51V", "quadrupole_coupling_size_MHz": 7.5, "highest_NQR_line_MHz": 1.61}, "S": {"Vzz_1e21_V_per_m2": 3.52, "asymmetry": 0.32, "Vzz_axis": "along ⟨100⟩ (along its bonds to V and Zr)", "isotope": "33S", "quadrupole_coupling_size_MHz": 5.9, "highest_NQR_line_MHz": 3.0}}}, "structure": {"cell": {"a": 9.768}, "sites": [["Ba", "8c", 0.25, 0.25, 0.25], ["Zr", "4a", 0, 0, 0], ["V", "4b", 0.5, 0.5, 0.5], ["S", "24e", 0.2573, 0, 0]], "relaxed_in": "r²SCAN", "starting_structure": "a calculated one from the Alexandria database"}, "ground_state": {"method": "r²SCAN", "program": "dft", "energy_above_hull_meV_per_atom": 93, "magnetic_order": "ferromagnetic"}, "notes_on_the_results": {"notes": ["At Ba, Zr and V, a coarser mesh of k-points may change the gradient by up to a quarter, or by 0.04 × 10²¹ V/m² where it is small.", "The remaining notes are on the crystal's structure and ground state.", "A distortion to a lower symmetry shifts atoms by up to 0.01 Å, which is averaged out in the structure that is given."]}, "run_times": {"this_property": ["r²SCAN single point with electric field gradients (10 atoms, 12×12×12 k-mesh, spin-polarised): 68 s on 16 vCPUs (Intel Xeon).", "r²SCAN single point with electric field gradients on a coarser k-mesh as a check (10 atoms, 9×9×9 k-mesh, spin-polarised): 90 s on 4 vCPUs (Intel Xeon).", "Together these used 24 vCPU-minutes."]}}